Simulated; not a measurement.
{"formula": "CsAmS2", "space_group": "R-3m", "property": "Bader charges", "method": {"name": "r²SCAN+rVV10, with Bader's analysis of the density", "program": "our DFT code", "known_error": "In our tests on over 100 crystals, our DFT code's and VASP's mean charges of an element differed by 0.01 e in the median, and by about 0.3 e at most, in perchlorates, where our DFT code's match a calculation with all the electrons."}, "notes": ["A Bader charge is not an oxidation state: in a salt it's usually smaller, and in an alloy it also counts how the atoms share the space.", "Our own script averages the atoms' charges, and gives any maximum of the density on a bond between two like atoms of a non-metal or metalloid to those atoms.", "Electrons between the atoms, as in an electride, count as an atom's unless the density has a maximum there.", "The values leave out spin–orbit coupling.", "The remaining notes are on the crystal's structure and ground state.", "Nearly all the compounds of Am from which the hull is built are copies of like elements' compounds, so a missing competing phase is likelier than usual.", "A partly filled 5f shell has several states in r²SCAN, and a calculation can end in one that is up to 0.1 eV per atom above the lowest, with another gap and another ranking of the magnetic orders. In our tests against measurement, r²SCAN bound trivalent americium too weakly, by about 0.8 eV for each Am atom, and tetravalent by 0.4. So it can make americium divalent where it really isn't.", "The ground state's moments on americium are the spins alone, without the orbital moments that spin–orbit coupling brings. In trivalent americium, the usual kind, the orbital moment cancels the spin, so americium may really have no moment.", "r²SCAN puts the filled 5f levels of americium too high and the empty ones too low, which can close a gap, and then makes its magnetic order unreliable.", "r²SCAN+rVV10 can give a metal moments that are too large, or that the real one lacks, and can choose the wrong order."], "caution": "The crystal's structure or ground state is in some doubt; see the notes after the results.", "structure": {"cell": {"a": 4.184, "c": 23.797}, "sites": [["Cs", "3a", 0, 0, 0], ["Am", "3b", 0, 0, 0.5], ["S", "6c", 0, 0, 0.2273]], "relaxed_in": "r²SCAN+rVV10", "starting_structure": "a guess, made by putting other elements into another crystal's structure, with its cell estimated from like compounds, by learned potentials and a fit to DFT's volumes"}, "values": {"mean_charges_e": {"Cs": 0.78, "Am": 1.76, "S": -1.27}, "mean_basin_volumes_Å3": {"Cs": 36.4, "Am": 20.6, "S": 31.6}}, "ground_state": {"method": "r²SCAN+rVV10", "program": "our DFT code", "energy_above_hull_meV_per_atom": 0, "magnetic_order": "ferromagnetic", "kind_of_order_is_decided_in_this_method": false}, "notes_on_the_results": {"notes": ["The remaining notes are on the crystal's structure and ground state.", "The magnetic order is undecided, since the lowest states are too close to rank with confidence."]}, "run_times": {"this_property": ["Our DFT code, r²SCAN+rVV10 single point with Bader charges (4 atoms, 2,048 k-points, spin-polarised): 35 s on 16 vCPUs (Intel Xeon)."]}}